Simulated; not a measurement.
{"subject": "Diffusion of Mo in place of Si, with one Si vacancy, along the (101) twin boundary of NiSi (MnP type)", "series": ["Vacancies, alone or with a guest, diffusing along the (101) twin boundary of NiSi (MnP type), in which the moving element changes", "Diffusion of Mo in place of Si, with one Si vacancy, along grain boundaries of NiSi (MnP type), in which the boundary changes"], "method": "Plane-wave PAW r²SCAN, at a cutoff of 480 eV, with no spin–orbit coupling, zero-point energy, tunnelling or entropy. The periodic cell has 224 sites and one defect, 10.1 Å from its images. Its size is fixed, as are the atoms at its second boundary, 13.3 Å away. The perfect crystal's cell has 96 sites, and meshes that are about as dense. A learned potential proposed the defect's forms and the hops between them, some of several atoms at once, within about 4.5 Å of the boundary. An optimiser of ours then relaxed on r²SCAN's forces the forms that might be lowest, and the forms and saddles of the lowest routes, aiming at 0.03 eV/Å, on 4 k-points and with a Gaussian smearing of 0.25 eV. Those runs had no spin. It passed by those of the host's hops that the potential, corrected by the case's DFT results, put about 0.3 eV or more under their route's top. For some lesser hop it found only a path that stays under the route's top, and no saddle. Hops in which atoms pass from site to site in a ring round the cell, or that take an antisite about half its width from the rest of the defect, were left out. Each relaxed hop was traced from end to end, in steps that move no atom by more than about 1 Å, so a short one may have no points but its ends and its top. No frequencies were calculated. Each energy is a single point on 21 k-points, with a search for lower electronic states, extrapolated from a smearing of 0.15 eV. There the program solves a few k-points and interpolates to the rest, and the search's trials take a coarser mesh. The other methods are such single points on r²SCAN's deciding structures, on 21 k-points, scaled to their own volume of NiSi: PBEsol (360 eV, lengths × 0.9978) and RPBE (360 eV, lengths × 1.0162). Lengths, charges and moments are r²SCAN's. A route is a chain of hops that carries Mo on without end, at least partly along the named direction, and its migration barrier is its highest point over that defect's lowest form. A guest and its vacancy or extra atom travel together, within about half the cell's width, so routes on which they part are left out. Of the host's atoms only Si was sent from site to site, so forms and routes with antisites weren't sought, though any that turned up count. They could raise or lower the barrier. Each migration barrier counts from the lowest state in its own cell, so where the boundary binds the mover it can have a higher one than the crystal and still carry more.", "known_errors": "In random cases without a gap, a second search, twice as hard and on another potential, changed the easiest direction's value by 0.03 eV on average (2% of the mean value), and by over 0.1 eV in 4 of 32, and the other direction's by 0.02 eV on average (1% of the mean value), and by over 0.1 eV in 3 of 32. In tests, mostly of metals' grain boundaries, a new search in a cell of about twice the area changed the easiest direction's value by 0.15 eV on average (8% of the mean value), and by over 0.1 eV in 7 of 12, and the other direction's by 0.13 eV on average (6% of the mean value), and by over 0.1 eV in 3 of 11. One ordered boundary or interface at 0 K isn't a real one, which is more disordered and has many routes. ", "lab_check": "Too few measurements could be compared to pass or fail our migration barriers in conducting compounds. The mean error of r²SCAN was 1.56 eV for 3 loosely measured activation energies of guests in films of TiN (205% of their size, with all of ours too high). Such measurements disagree widely, and a film may have open gaps between its grains.", "clean_boundary": {"method": "r²SCAN", "crystal": "MnP type", "disorientation_deg": 85.01, "energy_J_m2": 0.573, "excess_volume_A": 0.15, "roomiest_hole_radius_A": 2.06, "roomiest_hole_radius_in_the_bulk_A": 1.93, "repeat_in_coincidence_cells": 2, "found_by": "A search of 978 trials on interatomic potentials, ranked by the learned PET-MAD, varied the grains' slide, the boundary's number of atoms and its repeat, at the crystal's composition. r²SCAN relaxed the lowest candidates, and this is the lowest of those that ended soundly, or the simplest that ties with it."}, "doubts": ["Some of these results are doubtful; see the notes after them."], "in_the_perfect_crystal": [{"defect": "Mo in place of Si, with one Si vacancy", "searched": {"PET-MAD": {"starts": 53, "forms": 38, "paths": 347}, "r²SCAN": {"forms": 7, "paths": 5, "further_tops_looked_at": 5}}, "forms": [{"form": "A", "Mo": {"neighbours_A": {"Si": [2.43, 2.56, 2.58, 2.8], "Ni": [2.48, 2.51, 2.65, 2.74, 2.83, 2.91, 2.93]}, "next_atom_beyond_those_A": 3.24, "Voronoi_volume_A3": 14.2, "from_the_nearest_Si_site_A": 0.76, "Bader_charge_e": 0.61}, "emptiest_Si_site_before_it_was_emptied": {"neighbours_A": {"Ni": [2.26, 2.31, 2.31, 2.36, 2.39, 2.39], "Si": [2.65, 2.65]}, "next_atom_beyond_those_A": 3.16, "Voronoi_volume_A3": 12.3}, "nearest_atom_to_that_site_now_A": 0.74, "Mo_to_that_A": 3.03, "host_atoms_well_off_their_sites": 1, "over_the_lowest_form_eV": {"r²SCAN": 0.0}}, {"form": "B", "Mo": {"neighbours_A": {"Si": [2.42, 2.56, 2.62, 2.64, 2.87], "Ni": [2.51, 2.58, 2.62, 2.8, 2.94, 2.95, 3.07]}, "next_atom_beyond_those_A": 3.16, "Voronoi_volume_A3": 14.2, "from_the_nearest_Si_site_A": 0.94, "Bader_charge_e": 0.55}, "emptiest_Si_site_before_it_was_emptied": {"neighbours_A": {"Ni": [2.26, 2.31, 2.31, 2.36, 2.39, 2.39], "Si": [2.65, 2.65]}, "next_atom_beyond_those_A": 3.16, "Voronoi_volume_A3": 12.3}, "nearest_atom_to_that_site_now_A": 1.46, "Mo_to_that_A": 3.68, "host_atoms_well_off_their_sites": 1, "over_the_lowest_form_eV": {"r²SCAN": 0.05}}, {"form": "C", "Mo": {"neighbours_A": {"Si": [2.41, 2.59, 2.76, 2.79], "Ni": [2.5, 2.52, 2.56, 2.84, 2.95, 3.06]}, "next_atom_beyond_those_A": 3.15, "Voronoi_volume_A3": 15.1, "from_the_nearest_Si_site_A": 1.03, "Bader_charge_e": 0.61, "moment_muB": 0.45}, "emptiest_Si_site_before_it_was_emptied": {"neighbours_A": {"Ni": [2.26, 2.31, 2.31, 2.36, 2.39, 2.39], "Si": [2.65, 2.65]}, "next_atom_beyond_those_A": 3.16, "Voronoi_volume_A3": 12.3}, "nearest_atom_to_that_site_now_A": 1.64, "Mo_to_that_A": 2.36, "host_atoms_well_off_their_sites": 1, "over_the_lowest_form_eV": {"r²SCAN": 0.28}}, {"form": "D", "Mo": {"neighbours_A": {"Ni": [2.31, 2.36, 2.42, 2.57, 2.61, 2.82], "Si": [2.57, 2.74]}, "next_atom_beyond_those_A": 3.08, "Voronoi_volume_A3": 14.8, "from_the_nearest_Si_site_A": 0.52, "Bader_charge_e": 0.77}, "emptiest_Si_site_before_it_was_emptied": {"neighbours_A": {"Ni": [2.26, 2.31, 2.31, 2.36, 2.39, 2.39], "Si": [2.65, 2.65]}, "next_atom_beyond_those_A": 3.16, "Voronoi_volume_A3": 12.3}, "nearest_atom_to_that_site_now_A": 2.19, "Mo_to_that_A": 2.19, "over_the_lowest_form_eV": {"r²SCAN": 0.44}}, {"form": "E", "Mo": {"neighbours_A": {"Si": [2.41, 2.57, 2.67, 2.76, 2.84], "Ni": [2.57, 2.58, 2.67, 2.85, 2.94, 3.05, 3.08, 3.1]}, "next_atom_beyond_those_A": 3.43, "Voronoi_volume_A3": 14.8, "from_the_nearest_Si_site_A": 1.03, "Bader_charge_e": 0.58}, "emptiest_Si_site_before_it_was_emptied": {"neighbours_A": {"Ni": [2.26, 2.31, 2.31, 2.36, 2.39, 2.39], "Si": [2.65, 2.65]}, "next_atom_beyond_those_A": 3.16, "Voronoi_volume_A3": 12.3}, "nearest_atom_to_that_site_now_A": 2.26, "Mo_to_that_A": 4.88, "host_atoms_well_off_their_sites": 1, "over_the_lowest_form_eV": {"r²SCAN": 0.7}}], "main_hops": [{"hop": 1, "between_forms": ["D", "D"], "atoms_that_move_A": [["Mo", 1.78]], "Mo_at_the_top": {"neighbours_A": {"Ni": [2.3, 2.3]}, "next_atom_beyond_those_A": 2.62, "Voronoi_volume_A3": 15.0, "Bader_charge_e": 0.74, "moment_muB": 1.01}, "top_over_its_two_ends_eV": {"r²SCAN": [0.01, 0.01]}, "top_over_the_lowest_form_eV": {"r²SCAN": 0.46}}, {"hop": 2, "between_forms": ["C", "E"], "atoms_that_move_A": [["Si", 2.18]], "Si_at_the_top": {"neighbours_A": {"Ni": [2.14, 2.15]}, "next_atom_beyond_those_A": 2.47, "Voronoi_volume_A3": 14.0, "Bader_charge_e": 0.66, "moment_muB": -0.0}, "top_over_its_two_ends_eV": {"r²SCAN": [1.04, 0.62]}, "top_over_the_lowest_form_eV": {"r²SCAN": 1.32}}], "lowest_route_in_any_direction": {"hops_in_a_repeat": 26, "repeat_A": 3.35, "highest_hop": 2, "migration_barrier_eV": {"r²SCAN": 1.32, "PBEsol": 1.37, "RPBE": 1.27}}}], "at_the_boundary": [{"defect": "Mo in place of Si, with one Si vacancy", "searched": {"PET-MAD": {"starts": 284, "forms": 418, "paths": 833}, "r²SCAN": {"forms": 82, "paths": 55, "further_tops_looked_at": 38}}, "forms": [{"form": "A", "Mo": {"height_A": 0.12, "neighbours_A": {"Si": [2.46, 2.6, 2.77, 2.94, 3.12], "Ni": [2.54, 2.56, 2.6, 2.69, 2.92, 3.06]}, "next_atom_beyond_those_A": 3.13, "Voronoi_volume_A3": 15.4, "from_the_nearest_Si_site_A": 0.75, "Bader_charge_e": 0.69}, "emptiest_Si_site_before_it_was_emptied": {"height_A": 1.82, "neighbours_A": {"Ni": [2.29, 2.32, 2.32, 2.32, 2.44], "Si": [2.66, 2.67, 2.71]}, "next_atom_beyond_those_A": 2.93, "Voronoi_volume_A3": 13.4}, "nearest_atom_to_that_site_now_A": 2.21, "Mo_to_that_A": 4.24, "host_atoms_well_off_their_sites": 4, "over_the_lowest_form_eV": {"r²SCAN": 0.0}}, {"form": "B", "Mo": {"height_A": 1.97, "neighbours_A": {"Ni": [2.42, 2.52, 2.74, 2.82, 2.89, 2.96], "Si": [2.44, 2.53, 2.57, 2.72, 2.86]}, "next_atom_beyond_those_A": 3.15, "Voronoi_volume_A3": 14.4, "from_the_nearest_Si_site_A": 0.82, "Bader_charge_e": 0.62}, "emptiest_Si_site_before_it_was_emptied": {"height_A": 2.58, "neighbours_A": {"Ni": [2.26, 2.3, 2.3, 2.34, 2.35, 2.37], "Si": [2.63, 2.64]}, "next_atom_beyond_those_A": 3.12, "Voronoi_volume_A3": 12.1}, "nearest_atom_to_that_site_now_A": 2.31, "Mo_to_that_A": 3.81, "host_atoms_well_off_their_sites": 2, "over_the_lowest_form_eV": {"r²SCAN": 0.71}}, {"form": "C", "Mo": {"height_A": 2.35, "neighbours_A": {"Si": [2.41, 2.42, 2.51, 2.56, 2.71, 2.86], "Ni": [2.68, 2.69, 2.74, 2.76, 2.84]}, "next_atom_beyond_those_A": 3.18, "Voronoi_volume_A3": 13.8, "from_the_nearest_Si_site_A": 1.14, "Bader_charge_e": 0.38}, "emptiest_Si_site_before_it_was_emptied": {"height_A": 1.82, "neighbours_A": {"Ni": [2.29, 2.32, 2.32, 2.32, 2.44], "Si": [2.66, 2.67, 2.71]}, "next_atom_beyond_those_A": 2.93, "Voronoi_volume_A3": 13.4}, "nearest_atom_to_that_site_now_A": 1.12, "Mo_to_that_A": 3.06, "host_atoms_well_off_their_sites": 2, "over_the_lowest_form_eV": {"r²SCAN": 0.74}}, {"form": "D", "Mo": {"height_A": 2.35, "neighbours_A": {"Si": [2.41, 2.42, 2.51, 2.56, 2.71, 2.86], "Ni": [2.68, 2.7, 2.74, 2.76, 2.84]}, "next_atom_beyond_those_A": 3.18, "Voronoi_volume_A3": 13.8, "from_the_nearest_Si_site_A": 1.14, "Bader_charge_e": 0.38}, "emptiest_Si_site_before_it_was_emptied": {"height_A": 1.82, "neighbours_A": {"Ni": [2.29, 2.31, 2.32, 2.32, 2.44], "Si": [2.66, 2.67, 2.71]}, "next_atom_beyond_those_A": 2.93, "Voronoi_volume_A3": 13.4}, "nearest_atom_to_that_site_now_A": 1.12, "Mo_to_that_A": 3.05, "host_atoms_well_off_their_sites": 2, "over_the_lowest_form_eV": {"r²SCAN": 0.76}}, {"form": "E", "Mo": {"height_A": 1.03, "neighbours_A": {"Si": [2.48, 2.5, 2.62, 2.7, 2.82], "Ni": [2.68, 2.68, 2.75]}, "next_atom_beyond_those_A": 3.2, "Voronoi_volume_A3": 16.5, "from_the_nearest_Si_site_A": 1.59, "Bader_charge_e": 0.55}, "emptiest_Si_site_before_it_was_emptied": {"height_A": 2.58, "neighbours_A": {"Ni": [2.26, 2.3, 2.3, 2.34, 2.35, 2.37], "Si": [2.63, 2.64]}, "next_atom_beyond_those_A": 3.12, "Voronoi_volume_A3": 12.1}, "nearest_atom_to_that_site_now_A": 2.27, "Mo_to_that_A": 2.83, "host_atoms_well_off_their_sites": 2, "over_the_lowest_form_eV": {"r²SCAN": 1.21}}], "main_hops": [{"hop": 1, "between_forms": ["one that isn't listed", "one that isn't listed"], "atoms_that_move_A": [["Mo", 1.57], ["Ni", 1.56], ["Si", 0.9]], "Mo_at_the_top": {"height_A": 1.77, "neighbours_A": {"Ni": [2.37, 2.6, 2.64, 2.72, 2.95], "Si": [2.64, 2.72, 2.8, 2.85, 2.9, 2.92, 3.1]}, "next_atom_beyond_those_A": 3.29, "Voronoi_volume_A3": 15.3, "Bader_charge_e": 0.77, "moment_muB": 1.02}, "top_over_the_lowest_form_eV": {"r²SCAN": 1.51}}, {"hop": 2, "between_forms": ["one that isn't listed", "one that isn't listed"], "atoms_that_move_A": [["Si", 2.85], ["Ni", 1.14], ["Ni", 0.84]], "Si_at_the_top": {"height_A": 2.4, "neighbours_A": {"Ni": [2.16, 2.16, 2.34, 2.42, 2.53]}, "next_atom_beyond_those_A": 2.79, "Voronoi_volume_A3": 14.3, "Bader_charge_e": 0.62}, "top_over_the_lowest_form_eV": {"r²SCAN": 1.52}}, {"hop": 3, "between_forms": ["D", "C"], "atoms_that_move_A": [["Ni", 1.6], ["Ni", 1.6], ["Mo", 1.4], ["Si", 0.86], ["Si", 0.86]], "Mo_at_the_top": {"height_A": 2.77, "neighbours_A": {"Ni": [2.44, 2.44, 2.47, 2.7, 2.7, 2.7], "Si": [2.48, 2.48, 2.61, 2.61]}, "next_atom_beyond_those_A": 3.08, "Voronoi_volume_A3": 12.9, "Bader_charge_e": 0.59}, "top_over_its_two_ends_eV": {"r²SCAN": [0.79, 0.8]}, "top_over_the_lowest_form_eV": {"r²SCAN": 1.55}}, {"hop": 4, "between_forms": ["one that isn't listed", "one that isn't listed"], "atoms_that_move_A": [["Ni", 2.32]], "Ni_at_the_top": {"height_A": 2.6, "neighbours_A": {"Si": [2.16, 2.27, 2.53], "Mo": [2.3], "Ni": [2.33]}, "next_atom_beyond_those_A": 2.92, "Voronoi_volume_A3": 14.3, "Bader_charge_e": -0.48}, "top_over_the_lowest_form_eV": {"r²SCAN": 1.56}}, {"hop": 5, "between_forms": ["one that isn't listed", "one that isn't listed"], "atoms_that_move_A": [["Si", 3.26]], "Si_at_the_top": {"height_A": 2.51, "neighbours_A": {"Ni": [2.21, 2.27, 2.34, 2.38], "Si": [2.43, 2.52, 2.58]}, "next_atom_beyond_those_A": 2.89, "Voronoi_volume_A3": 13.7, "Bader_charge_e": 0.41}, "top_over_the_lowest_form_eV": {"r²SCAN": 1.58}}, {"hop": 6, "between_forms": ["one that isn't listed", "E"], "atoms_that_move_A": [["Ni", 2.47], ["Mo", 2.42]], "Mo_at_the_top": {"height_A": 1.45, "neighbours_A": {"Ni": [2.38, 2.47, 2.88, 2.89, 2.99], "Si": [2.43, 2.53, 2.63, 2.8, 2.87]}, "next_atom_beyond_those_A": 3.47, "Voronoi_volume_A3": 15.7, "Bader_charge_e": 0.55}, "top_over_the_lowest_form_eV": {"r²SCAN": 1.65}}, {"hop": 7, "between_forms": ["E", "B"], "atoms_that_move_A": [["Ni", 2.2], ["Mo", 1.69]], "Mo_at_the_top": {"height_A": 2.04, "neighbours_A": {"Si": [2.39, 2.49, 2.51, 2.62, 2.83], "Ni": [2.58, 2.76, 2.85, 3.0, 3.05, 3.05]}, "next_atom_beyond_those_A": 3.09, "Voronoi_volume_A3": 15.7, "Bader_charge_e": 0.51, "moment_muB": 0.38}, "top_over_its_two_ends_eV": {"r²SCAN": [0.47, 0.97]}, "top_over_the_lowest_form_eV": {"r²SCAN": 1.68}}], "lowest_route_along_[010]": {"hops_in_a_repeat": 29, "repeat_A": {"[010]": 6.69, "[-101]": 0.0}, "highest_hop": 4, "migration_barrier_eV": {"r²SCAN": 1.56, "PBEsol": 1.36, "RPBE": 1.37}}, "lowest_route_along_[-101]": {"hops_in_a_repeat": 40, "repeat_A": {"[010]": 0.0, "[-101]": 7.56}, "highest_hop": 7, "migration_barrier_eV": {"r²SCAN": 1.68, "PBEsol": 1.7, "RPBE": 1.49}}}], "result": {"in the perfect crystal": {"migration_barrier_eV": {"r²SCAN": 1.32, "PBEsol": 1.37, "RPBE": 1.27}}, "along [010]": {"migration_barrier_eV": {"r²SCAN": 1.56, "PBEsol": 1.36, "RPBE": 1.37}}, "along [-101]": {"migration_barrier_eV": {"r²SCAN": 1.68, "PBEsol": 1.7, "RPBE": 1.49}}, "segregation_energy_eV_negative_if_bound": {"r²SCAN": -0.67, "PBEsol": -0.35, "RPBE": -0.52}, "easiest_top_over_the_lowest_state_in_the_perfect_crystal_eV": {"r²SCAN": 0.88, "PBEsol": 1.01, "RPBE": 0.85}, "easiest_direction_less_the_perfect_crystal_eV": {"r²SCAN": 0.24, "PBEsol": -0.01, "RPBE": 0.09}, "agreement": "In r²SCAN and RPBE the migration barrier is higher along the boundary. In PBEsol the difference is within 0.05 eV of zero. They span 0.25 eV, or 104% of the largest.", "with_the_segregation_energy_counted": {"about": "That difference plus the segregation energy is the change in the activation energy of the flux that this defect carries, while it's dilute and in equilibrium with the perfect crystal. A strongly bound one soon fills its sites, and then gains less. Another defect may carry more.", "easiest_direction_less_the_perfect_crystal_eV": {"r²SCAN": -0.44, "PBEsol": -0.36, "RPBE": -0.42}, "agreement": "The methods agree on the sign. In r²SCAN, PBEsol and RPBE that flux has a lower activation energy along the boundary. They span 0.08 eV, or 18% of the largest."}, "log10_rates": {"about": "The common logarithm of (kT/h) exp(−E/kT), per second, with that migration barrier as E. The prefactor is assumed, and entropies and correlation are left out, so it may be off by a few powers of ten. It's for a defect that is already there.", "at_100_C": {"easiest direction": {"r²SCAN": -8.2, "PBEsol": -5.5, "RPBE": -5.6, "spread": 2.7}, "perfect crystal": {"r²SCAN": -4.9, "PBEsol": -5.6, "RPBE": -4.3, "spread": 1.3}}, "at_400_C": {"easiest direction": {"r²SCAN": 1.5, "PBEsol": 3.0, "RPBE": 2.9, "spread": 1.5}, "perfect crystal": {"r²SCAN": 3.3, "PBEsol": 2.9, "RPBE": 3.6, "spread": 0.7}}}}, "structures": {"of": "Mo in place of Si, with one Si vacancy, at the boundary, relaxed in r²SCAN", "cell_A": [[6.6893, 7.5588, 0.0], [-6.6893, 7.5588, 0.0], [0.0, 0.0, 26.6576]], "boundary_at_z_A": 13.33, "symbols": "Ni Ni Ni Ni Ni Ni Ni Ni Ni Ni Ni Ni Ni Ni Ni Ni Ni Ni Ni Ni Ni Ni Ni Ni Si Si Si Si Si Si Si Si Si Si Si Si Si Si Si Si Ni Ni Ni Ni Ni Ni Ni Ni Ni Ni Ni Ni Ni Ni Ni Ni Ni Ni Ni Ni Ni Ni Ni Ni Ni Ni Ni Ni Ni Ni Ni Ni Ni Ni Ni Ni Ni Ni Ni Ni Ni Ni Ni Ni Ni Ni Ni Ni Ni Ni Ni Ni Ni Ni Ni Ni Ni Ni Ni Ni Ni Ni Ni Ni Ni Ni Ni Ni Ni Ni Ni Ni Ni Ni Ni Ni Ni Ni Ni Ni Ni Ni Ni Ni Ni Ni Ni Ni Si Si Si Si Si Si Si Si Si Si Si Si Si Si Si Si Si Si Si Si Si Si Si Si Si Si Si Si Si Si Si Si Si Si Si Si Si Si Si Si Si Si Si Si Si Si Si Si Si Si Si Si Si Si Si Si Si Si Si Si Si Si Si Si Si Si Si Si Si Si Si Si Si Si Si Si Si Si Si Si Si Si Si Si Si Si Si Si Si Si Si Si Si Si Mo", "lowest_form_A": [[0.57, 6.38, 0.34], [4.44, 6.38, 0.34], [0.96, 4.14, 1.7], [4.05, 4.14, 1.7], [2.51, 0.21, 1.78], [5.85, 0.26, 1.91], [5.85, 4.04, 24.75], [2.51, 3.99, 24.88], [0.96, 0.36, 24.96], [4.05, 0.36, 24.96], [4.44, 2.61, 26.31], [0.57, 2.6, 26.31], [0.57, 13.94, 0.34], [4.44, 13.94, 0.34], [0.96, 11.7, 1.7], [4.05, 11.7, 1.7], [2.51, 7.77, 1.78], [5.85, 7.82, 1.91], [5.85, 11.6, 24.75], [2.51, 11.55, 24.88], [0.96, 7.92, 24.96], [4.05, 7.92, 24.96], [4.44, 10.16, 26.31], [0.57, 10.16, 26.31], [2.51, 5.13, 0.21], [5.85, 4.46, 0.3], [0.84, 1.82, 1.82], [4.18, 1.82, 1.82], [0.84, 5.6, 24.84], [4.18, 5.6, 24.84], [5.85, 0.68, 26.36], [2.51, 1.35, 26.45], [2.51, 12.69, 0.21], [5.85, 12.02, 0.3], [0.84, 9.38, 1.82], [4.18, 9.38, 1.82], [0.84, 13.16, 24.84], [4.18, 13.16, 24.84], [5.85, 8.24, 26.36], [2.51, 8.91, 26.45], [0.83, 2.87, 4.02], [4.18, 2.87, 4.01], [2.5, 6.62, 4.12], [5.86, 6.58, 4.13], [4.18, 0.66, 5.44], [0.83, 0.66, 5.44], [5.84, 4.37, 5.48], [2.5, 4.38, 5.52], [4.18, 7.01, 7.74], [0.88, 7.02, 7.81], [5.81, 3.14, 7.84], [2.52, 3.14, 7.83], [0.96, 4.84, 9.2], [4.11, 4.78, 9.15], [5.88, 0.98, 9.25], [2.46, 0.95, 9.22], [0.63, 3.74, 11.44], [4.24, 3.75, 11.42], [5.71, 7.26, 11.58], [2.74, 7.36, 11.56], [0.89, 4.95, 13.73], [6.12, 4.98, 12.94], [5.97, 1.24, 13.63], [2.5, 1.12, 13.72], [5.7, 3.46, 14.99], [2.53, 3.4, 15.03], [4.04, 7.31, 15.19], [0.81, 7.26, 15.16], [5.82, 4.69, 17.34], [2.49, 4.67, 17.42], [4.2, 0.93, 17.47], [0.84, 0.93, 17.49], [2.49, 6.92, 18.83], [5.85, 6.89, 18.8], [0.84, 3.17, 18.88], [4.16, 3.19, 18.87], [2.51, 0.57, 21.13], [5.85, 0.58, 21.16], [0.84, 4.42, 21.23], [4.18, 4.42, 21.21], [5.85, 2.79, 22.52], [2.51, 2.82, 22.53], [0.83, 6.64, 22.65], [4.18, 6.64, 22.64], [0.83, 10.44, 4.01], [4.19, 10.44, 4.02], [2.51, 14.17, 4.13], [5.86, 14.14, 4.14], [4.18, 8.24, 5.44], [0.86, 8.24, 5.45], [5.88, 11.95, 5.51], [2.52, 11.95, 5.54], [4.22, 14.56, 7.79], [0.78, 14.56, 7.76], [5.9, 10.75, 7.88], [2.51, 10.74, 7.84], [0.86, 12.4, 9.15], [4.18, 12.43, 9.18], [5.82, 8.55, 9.27], [2.56, 8.57, 9.28], [0.82, 11.19, 11.34], [4.27, 11.25, 11.49], [5.88, 15.01, 11.48], [2.42, 14.87, 11.53], [2.03, 12.58, 13.0], [4.29, 12.52, 13.79], [5.9, 8.66, 13.69], [2.36, 8.78, 13.65], [5.9, 10.9, 15.06], [2.57, 10.99, 15.03], [4.28, 14.79, 15.17], [0.81, 14.85, 15.23], [5.89, 12.2, 17.42], [2.5, 12.23, 17.37], [4.15, 8.52, 17.48], [0.8, 8.54, 17.44], [2.51, 14.44, 18.8], [5.84, 14.46, 18.84], [0.81, 10.76, 18.83], [4.18, 10.74, 18.86], [2.5, 8.15, 21.12], [5.85, 8.13, 21.17], [0.83, 11.98, 21.2], [4.16, 11.97, 21.22], [5.85, 10.35, 22.52], [2.5, 10.38, 22.52], [0.83, 14.2, 22.63], [4.18, 14.2, 22.64], [0.83, 6.3, 2.58], [4.18, 6.31, 2.58], [5.85, 4.37, 3.18], [2.51, 4.41, 3.3], [2.51, 1.3, 3.83], [5.86, 1.31, 3.88], [4.18, 5.97, 5.66], [0.84, 5.98, 5.7], [4.18, 2.86, 6.27], [0.84, 2.87, 6.29], [5.86, 0.95, 7.0], [2.5, 0.93, 7.0], [5.82, 5.39, 7.63], [2.51, 5.41, 7.62], [0.88, 2.56, 9.53], [4.1, 2.49, 9.52], [4.19, 6.95, 9.97], [0.92, 7.01, 10.11], [5.84, 5.14, 10.69], [2.45, 5.08, 10.98], [5.8, 2.12, 11.42], [0.92, 7.1, 12.88], [4.09, 2.76, 13.39], [0.9, 2.67, 13.4], [2.43, 5.65, 15.33], [5.74, 5.81, 15.05], [2.53, 1.18, 15.92], [5.84, 1.27, 15.87], [0.86, 3.11, 16.61], [4.14, 3.13, 16.62], [4.16, 6.26, 17.23], [0.82, 6.26, 17.27], [2.51, 1.59, 19.02], [5.84, 1.61, 19.03], [2.5, 4.71, 19.67], [5.84, 4.69, 19.62], [0.82, 6.62, 20.39], [4.18, 6.63, 20.37], [0.83, 2.15, 20.99], [4.18, 2.16, 20.98], [5.85, 5.08, 22.78], [2.51, 5.08, 22.84], [2.51, 0.62, 23.35], [5.85, 0.59, 23.47], [0.83, 2.52, 24.07], [4.18, 2.52, 24.08], [0.84, 13.86, 2.58], [4.18, 13.86, 2.58], [5.86, 11.93, 3.2], [2.51, 11.97, 3.32], [2.51, 8.88, 3.82], [5.85, 8.87, 3.87], [4.2, 13.52, 5.7], [0.82, 13.51, 5.68], [4.21, 10.46, 6.3], [0.82, 10.45, 6.28], [5.85, 8.54, 7.02], [2.52, 8.55, 7.02], [5.91, 12.99, 7.71], [2.52, 13.01, 7.66], [0.85, 10.1, 9.4], [4.21, 10.19, 9.48], [4.16, 14.63, 10.08], [0.77, 14.62, 10.04], [5.85, 12.85, 12.13], [2.54, 12.7, 10.78], [5.86, 9.56, 11.5], [2.54, 9.67, 11.47], [0.76, 14.51, 13.02], [4.16, 14.76, 12.92], [4.18, 10.19, 13.5], [0.8, 10.63, 13.52], [2.52, 13.29, 15.19], [5.92, 13.16, 15.26], [2.46, 8.85, 15.9], [5.82, 8.74, 15.93], [0.79, 10.77, 16.52], [4.21, 10.72, 16.6], [4.2, 13.77, 17.24], [0.82, 13.78, 17.19], [2.49, 9.18, 19.0], [5.85, 9.15, 19.02], [2.5, 12.25, 19.63], [5.86, 12.24, 19.67], [0.83, 14.18, 20.36], [4.17, 14.17, 20.38], [0.83, 9.73, 20.96], [4.18, 9.71, 20.98], [5.85, 12.64, 22.78], [2.5, 12.63, 22.83], [2.51, 8.18, 23.35], [5.85, 8.14, 23.47], [0.83, 10.08, 24.07], [4.18, 10.08, 24.08], [3.67, 5.67, 13.21]], "top_of_the_easiest_route_A": [[0.57, 6.38, 0.34], [4.44, 6.38, 0.34], [0.96, 4.14, 1.7], [4.05, 4.14, 1.7], [2.51, 0.21, 1.78], [5.85, 0.26, 1.91], [5.85, 4.04, 24.75], [2.51, 3.99, 24.88], [0.96, 0.36, 24.96], [4.05, 0.36, 24.96], [4.44, 2.61, 26.31], [0.57, 2.6, 26.31], [0.57, 13.94, 0.34], [4.44, 13.94, 0.34], [0.96, 11.7, 1.7], [4.05, 11.7, 1.7], [2.51, 7.77, 1.78], [5.85, 7.82, 1.91], [5.85, 11.6, 24.75], [2.51, 11.55, 24.88], [0.96, 7.92, 24.96], [4.05, 7.92, 24.96], [4.44, 10.16, 26.31], [0.57, 10.16, 26.31], [2.51, 5.13, 0.21], [5.85, 4.46, 0.3], [0.84, 1.82, 1.82], [4.18, 1.82, 1.82], [0.84, 5.6, 24.84], [4.18, 5.6, 24.84], [5.85, 0.68, 26.36], [2.51, 1.35, 26.45], [2.51, 12.69, 0.21], [5.85, 12.02, 0.3], [0.84, 9.38, 1.82], [4.18, 9.38, 1.82], [0.84, 13.16, 24.84], [4.18, 13.16, 24.84], [5.85, 8.24, 26.36], [2.51, 8.91, 26.45], [0.83, 2.86, 4.03], [4.18, 2.86, 4.03], [2.5, 6.6, 4.13], [5.85, 6.57, 4.14], [4.18, 0.64, 5.46], [0.84, 0.64, 5.46], [5.86, 4.35, 5.5], [2.51, 4.35, 5.54], [4.18, 6.96, 7.78], [0.84, 6.96, 7.83], [5.85, 3.11, 7.87], [2.51, 3.11, 7.87], [0.84, 4.75, 9.18], [4.19, 4.7, 9.18], [5.87, 0.89, 9.31], [2.49, 0.89, 9.31], [0.82, 3.5, 11.41], [4.18, 3.53, 11.53], [5.7, 7.17, 11.66], [2.67, 7.18, 11.66], [2.21, 4.91, 12.94], [6.06, 4.9, 12.97], [6.13, 1.15, 13.66], [2.27, 1.15, 13.68], [5.68, 3.41, 15.0], [2.64, 3.35, 15.0], [3.76, 7.04, 15.93], [0.9, 7.3, 15.26], [5.82, 4.66, 17.32], [2.58, 4.7, 17.28], [4.22, 0.94, 17.47], [0.81, 1.01, 17.48], [2.47, 6.96, 18.8], [5.88, 6.94, 18.79], [0.85, 3.21, 18.84], [4.18, 3.22, 18.87], [2.51, 0.59, 21.11], [5.85, 0.59, 21.16], [0.88, 4.45, 21.18], [4.17, 4.45, 21.19], [5.84, 2.8, 22.52], [2.51, 2.83, 22.52], [0.83, 6.65, 22.63], [4.18, 6.65, 22.6], [0.83, 10.42, 4.03], [4.18, 10.42, 4.03], [2.51, 14.16, 4.14], [5.85, 14.12, 4.14], [4.18, 8.2, 5.45], [0.84, 8.2, 5.46], [5.86, 11.92, 5.5], [2.51, 11.91, 5.54], [4.18, 14.52, 7.8], [0.83, 14.52, 7.83], [5.84, 10.68, 7.86], [2.51, 10.68, 7.87], [0.83, 12.3, 9.19], [4.18, 12.28, 9.2], [5.85, 8.45, 9.3], [2.52, 8.45, 9.31], [0.84, 11.05, 11.44], [4.2, 11.12, 11.52], [5.76, 14.74, 11.63], [2.58, 14.73, 11.64], [2.28, 12.5, 13.0], [6.1, 12.49, 12.99], [6.14, 8.71, 13.68], [2.19, 8.8, 13.65], [5.72, 10.93, 15.05], [2.66, 10.98, 15.04], [4.18, 14.88, 15.12], [0.92, 14.93, 15.29], [5.88, 12.25, 17.36], [2.5, 12.26, 17.36], [4.14, 8.64, 17.58], [0.8, 8.57, 17.48], [2.5, 14.47, 18.78], [5.86, 14.47, 18.79], [0.82, 10.77, 18.85], [4.18, 10.8, 18.92], [2.5, 8.16, 21.13], [5.86, 8.16, 21.16], [0.82, 12.01, 21.2], [4.18, 12.01, 21.2], [5.86, 10.36, 22.52], [2.5, 10.4, 22.53], [0.82, 14.21, 22.63], [4.19, 14.2, 22.63], [0.83, 6.3, 2.58], [4.18, 6.3, 2.58], [5.85, 4.36, 3.19], [2.51, 4.4, 3.32], [2.51, 1.3, 3.83], [5.85, 1.29, 3.89], [4.18, 5.93, 5.68], [0.84, 5.94, 5.69], [4.18, 2.84, 6.3], [0.83, 2.85, 6.3], [5.86, 0.9, 7.04], [2.5, 0.91, 7.04], [5.85, 5.37, 7.63], [2.51, 5.38, 7.64], [0.82, 2.46, 9.44], [4.18, 2.45, 9.49], [4.19, 6.9, 10.01], [0.86, 6.95, 10.14], [5.85, 5.01, 10.74], [2.51, 5.01, 10.72], [5.86, 1.93, 11.5], [2.5, 1.94, 11.51], [0.86, 6.85, 13.06], [4.2, 2.38, 13.51], [0.82, 3.05, 13.62], [4.13, 6.14, 13.18], [2.53, 1.26, 15.96], [5.87, 1.23, 15.89], [0.85, 3.19, 16.53], [4.18, 3.14, 16.64], [2.41, 5.58, 15.09], [0.89, 6.25, 17.24], [2.51, 1.62, 18.99], [5.85, 1.62, 19.04], [2.53, 4.77, 19.56], [5.83, 4.75, 19.59], [0.84, 6.66, 20.36], [4.18, 6.67, 20.29], [0.84, 2.19, 20.96], [4.18, 2.18, 20.97], [5.84, 5.09, 22.77], [2.52, 5.09, 22.83], [2.51, 0.62, 23.34], [5.85, 0.59, 23.46], [0.84, 2.52, 24.08], [4.18, 2.52, 24.08], [0.83, 13.86, 2.58], [4.18, 13.86, 2.59], [5.85, 11.92, 3.2], [2.51, 11.96, 3.32], [2.51, 8.85, 3.83], [5.85, 8.85, 3.89], [4.18, 13.49, 5.69], [0.84, 13.5, 5.7], [4.18, 10.4, 6.3], [0.83, 10.4, 6.3], [5.85, 8.47, 7.02], [2.51, 8.48, 7.03], [5.85, 12.94, 7.64], [2.5, 12.94, 7.65], [0.84, 10.02, 9.45], [4.19, 10.02, 9.49], [4.17, 14.49, 10.05], [0.8, 14.5, 10.14], [5.86, 12.59, 10.74], [2.5, 12.58, 10.75], [5.84, 9.48, 11.51], [2.53, 9.51, 11.49], [0.8, 14.36, 13.12], [4.19, 13.8, 13.12], [4.19, 10.04, 13.5], [0.81, 10.7, 13.68], [2.5, 13.29, 15.16], [5.87, 13.29, 15.16], [2.46, 8.91, 15.94], [5.71, 8.65, 15.92], [0.79, 10.83, 16.52], [4.19, 10.72, 16.68], [4.2, 13.8, 17.17], [0.79, 13.8, 17.23], [2.48, 9.21, 19.05], [5.86, 9.19, 19.04], [2.49, 12.28, 19.63], [5.88, 12.28, 19.63], [0.82, 14.21, 20.36], [4.18, 14.2, 20.35], [0.82, 9.75, 20.98], [4.18, 9.74, 21.0], [5.86, 12.64, 22.77], [2.5, 12.64, 22.82], [2.51, 8.18, 23.35], [5.85, 8.15, 23.46], [0.83, 10.08, 24.07], [4.18, 10.09, 24.07], [5.67, 6.0, 15.19]]}, "notes_on_the_results": {"doubts": ["For Mo in place of Si, with one Si vacancy, at the boundary: its route along [010] passes a form with an atom on another element's site, and such routes weren't sought systematically.", "For Mo in place of Si, with one Si vacancy, at the boundary: its route along [-101] passes a form with an atom on another element's site, and such routes weren't sought systematically."]}, "run_times": ["search for forms and paths on the learned potential PET-MAD, 2 runs (223 atoms): 68 to 14,777 s each on 16 vCPUs (AMD EPYC, AMD EPYC 9755).", "r²SCAN relaxations of forms, paths and saddles in the DFT code, 35 runs (223 atoms): 22 to 218 s each on one H100.", "force constants on the learned potential PET-MAD, from which DFT's optimiser starts, 33 runs (223 atoms): 66 to 613 s each on 8 vCPUs (AMD EPYC, AMD EPYC 9755, Intel Xeon).", "search for forms and paths on the learned potential PET-MAD, 24 runs (95 to 223 atoms): 2 to 1,239 s each on 8 vCPUs (AMD EPYC, AMD EPYC 9755, Intel Xeon).", "r²SCAN single point, with a search for lower electronic states, in the DFT code, 14 runs (95 to 223 atoms): 36 to 110 s each on one H100.", "PBEsol stresses of the perfect crystal, for its lattice, in the DFT code (8 atoms): 54 s on 16 vCPUs (AMD EPYC).", "PBEsol single point, with a search for lower electronic states, in the DFT code, 5 runs (223 atoms): 31 to 40 s each on one H100.", "RPBE stresses of the perfect crystal, for its lattice, in the DFT code (8 atoms): 49 s on 16 vCPUs (AMD EPYC).", "RPBE single point, with a search for lower electronic states, in the DFT code, 5 runs (223 atoms): 33 to 39 s each on one H100.", "r²SCAN single point, with a search for lower electronic states, in the DFT code (224 atoms): 55 s on one H200.", "PBEsol single point, with a search for lower electronic states, in the DFT code (224 atoms): 27 s on one H200.", "RPBE single point, with a search for lower electronic states, in the DFT code (224 atoms): 39 s on one H200.", "r²SCAN relaxations of forms, paths and saddles in the DFT code, 14 runs (95 atoms): 77 to 1,168 s each on 8 vCPUs (AMD EPYC 9755).", "r²SCAN single point, with a search for lower electronic states, in the DFT code, 6 runs (95 to 96 atoms): 413 to 1,126 s each on 8 vCPUs (AMD EPYC, AMD EPYC 9755).", "r²SCAN single point, with a search for lower electronic states, in the DFT code, in which at least one calculation stopped for want of memory, 2 runs (95 atoms): 877 to 945 s each on 8 vCPUs (AMD EPYC 9755).", "PBEsol single point, with a search for lower electronic states, in the DFT code, 4 runs (95 to 96 atoms): 172 to 297 s each on 8 vCPUs (AMD EPYC, AMD EPYC 9755).", "RPBE single point, with a search for lower electronic states, in the DFT code, 4 runs (95 to 96 atoms): 156 to 502 s each on 8 vCPUs (AMD EPYC, AMD EPYC 9755)."]}